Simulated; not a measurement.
{"formula": "AgSbS2", "space_group": "C2/c", "property": "large polarons", "method": {"name": "r²SCAN, by Fröhlich's model and Feynman's solution of it, from the band masses, the Born charges and the vibrations at Γ", "program": "dft", "known_error": "In our tests on six simple semiconductors and halides, the electrons' coupling lay within 20% of the value that follows from measurements in five (listed by Devreese, arXiv:cond-mat/0004497) and was half of it in CuCl (whose measured phonon we took from memory), and holes, edges of d or f bands and compounds of Pb, Bi or Po weren't tested."}, "notes": ["Spin–orbit coupling is left out. Where an edge is made of the levels of Sb, other than s levels, it can change that carrier's mass severalfold, and the other values change with the mass.", "Masses are in electron masses, at the polar phonons' energy from each band edge, and α is the Fröhlich coupling. The model leaves out short-range forces, which can trap a carrier whatever its α.", "Here k is in the reciprocal vectors of the cell that is given.", "The remaining notes are on the crystal's structure and ground state.", "r²SCAN puts Cu's and Ag's filled d levels too high, so such a compound's gap is typically 0.6 to 1.1 eV too narrow, and can close."], "caution": "Some of these results are doubtful; see the notes after them.", "values": {"electron_frohlich_coupling": null, "electron_polaron_binding_meV": null, "electron_polaron_mass_m_e": null, "hole_frohlich_coupling": null, "hole_polaron_binding_meV": null, "hole_polaron_mass_m_e": null, "mean_longitudinal_polar_phonon_meV": null}, "structure": {"cell": {"a": 12.797, "b": 4.626, "c": 13.273, "beta": 98.65}, "sites": [["Ag", "4a", 0, 0, 0], ["Ag", "4e", 0, 0.4914, 0.25], ["Sb", "8f", 0.2452, 0.0246, 0.8723], ["S", "8f", 0.1088, 0.3074, 0.4142], ["S", "8f", 0.1439, 0.1524, 0.699]], "relaxed_in": "r²SCAN", "starting_structure": "a calculated one from the Materials Project"}, "ground_state": {"method": "r²SCAN", "program": "dft", "energy_above_hull_meV_per_atom": 0, "magnetic_order": "none"}, "notes_on_the_results": {"notes": ["A polar vibration is so soft that the coupling depends on small errors in the forces. The lowest polar one lies at 32 cm⁻¹, and its kinetic energy is 82% Ag. Adding (2.5 meV)² to the square of each vibration's energy changes the coupling by more than our limit of 8%.", "ε∞ is 8.28 and ε₀ is 14.8, and 1/ε∞ − 1/ε₀, as a mean over directions, is 0.0515. The longitudinal polar modes that screen most lie between 6 and 41 meV. One mean stands for them only roughly. Of all this, only ε∞ counts as a value.", "Electrons, at a point near k = (0.37, 0, 0.12): the conductivity mass is 0.60, and α uses ⟨√m⟩² = 0.64. Summed over the polar modes, α is 1.11, and with a mean phonon of 21 meV the length √(ħ/2mω) is 16.7 Å. The polaron is bound by 23.7 meV, and its mass is 0.74. With the band's anisotropy, the coupling is taken to add to the polaron's mass as α = 1.22 would in a round band. By direction and band, the masses run from about 0.46 to 1.5 or more, so one mass stands for them only roughly. None of these numbers for the electrons counts as a value, since they rest on that soft vibration.", "Holes, at a point near k = (0.03, 0.32, 0): the conductivity mass is 1.2, and α uses ⟨√m⟩² = 1.3. Summed over the polar modes, α is 1.59, and with a mean phonon of 21 meV the length √(ħ/2mω) is 11.9 Å. The polaron is bound by 34.0 meV, and its mass is 1.6. With the band's anisotropy, the coupling is taken to add to the polaron's mass as α = 1.79 would in a round band. By direction and band, the masses run from about 0.63 to 2.8 or more, so one mass stands for them only roughly. Another valley at a point near k = (0.86, 0, −0.28), 0.07 eV further from the gap, is left out. None of these numbers for the holes counts as a value, since they rest on that soft vibration.", "The remaining notes are on the crystal's structure and ground state.", "The crystal's relaxation began in space group Cc with 16 atoms in the primitive cell, and ended within 0.03 Å of the higher symmetry of space group C2/c.", "Learned potentials relaxed some other structures of this formula and put them higher, and DFT didn't calculate them, so one may still be lower."]}, "run_times": {"this_property": ["r²SCAN DFPT Γ-point phonons, permittivity and Born charges with their ground state (16 atoms, 40 k-points, further k-points of its own for the field's response): 2.1 min on 16 vCPUs (AMD EPYC).", "r²SCAN single point with band energies, 2 runs (16 atoms, 30 k-points): 33 s (bands at 196 k-points) and 38 s (bands at 393 k-points) on 16 vCPUs (AMD EPYC).", "r²SCAN single point with band energies, 3 runs (16 atoms, 30 k-points): from 15 s (bands at 1 k-point) to 32 s (bands at 20 k-points) on 4 vCPUs (Intel Xeon), summing to 77 s.", "Together these used 58 vCPU-minutes."]}}